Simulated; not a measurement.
{"formula": "Ba2CoB6O12", "space_group": "R-3", "property": "lattice thermal conductivity", "of": {"temperature_K": 300}, "method": {"name": "the phonons' Boltzmann equation with three-phonon, four-phonon and isotope scattering but none by spins, and wave-like tunnelling between branches, on forces from r²SCAN+U", "program": "The DFT code, phono3py 4.13 and FourPhonon 1.3, with our own scripts for the force constants", "known_error": "Our test against measurement left out runs that failed such a check."}, "notes": ["Those differ slightly, which adds to the error of any difference between the runs, and can by itself fail a check.", "An element's sites are numbered in the order in which the structure lists them.", "Wavevectors q are in the reciprocal axes of the conventional cell.", "The remaining notes are on the crystal's structure and ground state.", "In our tests on oxides, the gap in r²SCAN with a U missed measured ones by 0.5 eV on average, and was about as often too wide as too narrow.", "r²SCAN+U can choose the wrong magnetic order, or give one to a crystal that really has none."], "caution": "Some of these results are doubtful; see the notes after them.", "structure": {"cell": {"a": 7.083, "c": 16.632}, "sites": [["Ba", "6c", 0, 0, 0.2105], ["Co", "3a", 0, 0, 0], ["B", "18f", 0.0551, 0.2238, 0.5888], ["O", "18f", 0.0031, 0.7644, 0.0802], ["O", "18f", 0.0522, 0.2149, 0.4107]], "relaxed_in": "r²SCAN+U (U = 2.3 eV on Co)", "starting_structure": "a measured one from the Crystallography Open Database"}, "values": {"conductivity_W_per_m_K": null}, "ground_state": {"method": "r²SCAN+U", "program": "dft", "energy_above_hull_meV_per_atom": 6, "magnetic_order": "ferromagnetic", "kind_of_order_is_decided_in_this_method": false}, "notes_on_the_results": {"notes": ["The conductivity isn't settled, since the mesh of phonons is too coarse for it.", "The solution itself came to 2.70 W/(m K), as a mean over directions. That and the figures below may be far off, and count as no values. The force constants were fitted to the forces in 68 randomly displaced supercells, with Born charges found by perturbation theory with PBEsol+U, on the crystal as relaxed in that, with a U of 3.32 eV on Co.", "By direction, the solution came to 2.95 W/(m K) in the plane of a and b, and 2.22 along c. These values by direction aren't settled, since the mesh of phonons is too coarse for them.", "The forces are those of the ferromagnetic state that was calculated, at 0 K. Its spins or orbitals then have less symmetry than the crystal, so the fit averages the force constants over their domains, and misses the harmonic forces by 0.7%. Heat that the spins carry is left out, and so is their scattering of phonons. That scattering would lower the lattice's part, above all where the spins are disordered. In our test at 300 K, MnF₂, MnO and MnTe, and NiO and Fe₂O₃ with a U, came out at 0.7 to 1.4 times their measured conductivities, but Cr₂O₃ at 3.4 times.", "The heat capacity is 2.17 MJ/(m³ K). In displacements as large as classical thermal motion's, the cubic forces are 13% of the harmonic ones. The strongest bonds set that figure, which says little of a loosely held atom. Over all the modes, most of which carry little heat, the phonons' widths are on average 3.8% of their frequencies, and would be 2.1% without four-phonon scattering. Four-phonon collisions make 12% of the scattering of those that carry the heat.", "Half of the heat is carried by phonons below 54 cm⁻¹, and nine tenths below 103, in a spectrum that reaches 1542 and whose widest gap runs from 787 to 965. Half is carried by free paths of over 31 nm, in modes that hold 0.65% of the heat capacity. Half is carried by phonons that are faster than 3.0 km/s, and half by those that live longer than 6.8 ps. These medians follow whichever modes still carry the heat, so more scattering can raise them.", "By frequency, 22% of the heat is carried below 40 cm⁻¹, and from there, in steps of 20 cm⁻¹, the shares are 33, 32, 3, 2, 2, 1, 1 and 1%, with 4% above 200. By branch, counted from the lowest at each wavevector, the first 6 carry 27, 32, 28, 1, 1 and 2%, and the other 57 together 9%.", "These are the 8 modes with the largest shares of the heat on this mesh of 225 wavevectors, each with its number of equivalent wavevectors, its frequency, speed and lifetime, and their joint share: branch 3 at q = (1/5, 0, 0), ×6, 70 cm⁻¹, 5.7 km/s, 6.8 ps, 8.6%; branch 2 at q = (1/5, 0, 0), ×6, 43 cm⁻¹, 3.7 km/s, 14 ps, 7.5%; branch 3 at q = (0, 0, 1/3), ×2, 29 cm⁻¹, 4.3 km/s, 44 ps, 6.0%; branch 2 at q = (0, 1/5, 1/3), ×6, 41 cm⁻¹, 3.5 km/s, 15 ps, 5.8%; branch 3 at q = (1/5, 0, 1/3), ×6, 69 cm⁻¹, 5.3 km/s, 6.0 ps, 5.3%; branch 1 at q = (0, 1/5, 1/3), ×6, 33 cm⁻¹, 3.0 km/s, 16 ps, 4.6%; branch 3 at q = (0, 1/5, 1/3), ×6, 73 cm⁻¹, 5.0 km/s, 5.6 ps, 4.3%; branch 1 at q = (1/5, 0, 1/3), ×6, 34 cm⁻¹, 3.0 km/s, 14 ps, 3.8%. The modes nearest Γ also stand for the longer waves that the mesh misses, so their shares, and those of the lowest frequencies, depend on the mesh.", "It would be 16% higher without four-phonon scattering, 1% higher with one isotope of each element, and 1% higher by relaxation times. Tunnelling between modes gives 12% of it, or 0.32 W/(m K), which is left out of the shares of the heat above. Our own correction for the longest sound waves, which phono3py's mesh samples poorly, gives 18% of the conductivity. In grains of 100 nm, whose walls scatter every phonon, it is 2.06 W/(m K), or 76% as much. Of the heat in those grains, tunnelling aside, half is carried below 63 cm⁻¹ and nine tenths below 136, and the lowest three branches carry 83%. Tunnelling isn't calculated again for the mean values without four-phonon scattering, with one isotope of each element and in grains, but is held at 0.32 W/(m K).", "By the fitted force constants, the lowest optical mode at Γ is 95 cm⁻¹, moving the atoms mostly along c, with 97% of its kinetic energy on Ba; and the lowest mode of the waves that double the cell, at q = (0, 0, 3/2), is 49 cm⁻¹, moving the atoms mostly perpendicular to c, with 71% of its kinetic energy on Ba and 22% on O (12% on O2).", "The widths and the four-phonon share may be too high, and the conductivity too low, since the crystal has stiff bonds, with phonons up to 1542 cm⁻¹, and where such bonds swing, as in a molecular ion, this method can overstate four-phonon scattering.", "A separate calculation of its harmonic spectrum, by frozen waves, found no imaginary mode at its own wavevectors.", "The remaining notes are on the crystal's structure and ground state.", "The magnetic order is undecided, since the lowest states are too close to rank with confidence."]}, "run_times": {"this_property": ["Drawing of randomly displaced supercells: 3 s on 4 vCPUs (AMD EPYC).", "r²SCAN+U single point, 70 runs (spin-polarised): from 19 s (63 atoms, 4 k-points) to 6.0 min (105 atoms, 4 k-points) on 16 vCPUs (AMD EPYC), summing to 84 min.", "r²SCAN+U single point, 2 runs (105 atoms, spin-polarised): 4.2 min (4 k-points) and 9.2 min (2 k-points) on 16 vCPUs (AMD EPYC).", "PBEsol+U single point, 4 runs (21 atoms, spin-polarised): from 12 s (3×3×3 k-mesh, light settings) to 38 s (48 k-points) on 4 vCPUs, summing to 1.7 min.", "PBEsol+U search for the lowest filling of the orbitals, 2 runs (21 atoms, 12 k-points, spin-polarised, light settings): 11 to 41 s each on 4 vCPUs (AMD EPYC).", "PBEsol+U relaxation, 2 runs (21 atoms, spin-polarised): 23 s (48 k-points, 9 steps) and 31 s (210 k-points, 2 steps) on 16 vCPUs (AMD EPYC).", "PBEsol+U single point with band energies, 2 runs (21 atoms, 210 k-points, spin-polarised): 36 s (bands at 113 k-points) and 38 s (bands at 31 k-points) on 16 vCPUs (AMD EPYC).", "PBEsol+U DFPT permittivity and Born charges with their ground state (21 atoms, 48 k-points, spin-polarised): 2.2 min on 16 vCPUs (AMD EPYC).", "phono3py and FourPhonon, phonon Boltzmann transport with three-phonon scattering and randomly sampled four-phonon processes, after a fit of force constants to given forces (21 atoms, 225 three-phonon q-points): 2.8 min on 16 vCPUs (AMD EPYC).", "Together these used 28 vCPU-hours."]}}